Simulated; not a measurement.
{"formula": "TiMnCo4", "space_group": "F-43m", "property": "magnetic moments under pressure", "method": {"name": "r²SCAN, from cells of slightly less and more volume with the shape and atoms relaxed, at 0 K", "program": "dft", "known_error": "In our tests of r²SCAN on three strongly magnetic metals, the net moment's fall with pressure was within 12% of the measured one in two of them, but three times too small in YFe₂, and in 29 crystals whose d ln m/d ln V was 1 or more, another meta-GGA found no magnetic order in half, and typically differed by a factor of two in the rest."}, "notes": ["The remaining notes are on the crystal's structure and ground state.", "r²SCAN puts the magnetic metals Cr, Fe and Co too low in energy beside many of their compounds, so one that has been made can seem unstable, most of all where that element is among its competing phases.", "r²SCAN can give a metal moments that are too large, or that the real one lacks, and can choose the wrong order."], "values": {"log_moment_slope_with_log_volume": 0.89, "hydrostatic_bulk_modulus_GPa": 171}, "structure": {"cell": {"a": 6.649}, "sites": [["Ti", "4a", 0, 0, 0], ["Mn", "4c", 0.25, 0.25, 0.25], ["Co", "16e", 0.6248, 0.6248, 0.6248]], "relaxed_in": "r²SCAN", "starting_structure": "a calculated one from the Alexandria database"}, "ground_state": {"method": "r²SCAN", "program": "dft", "energy_above_hull_meV_per_atom": 37, "magnetic_order": "ferrimagnetic"}, "notes_on_the_results": {"notes": ["With 2% less and more volume (steps of 0.02 in ln V), and the shape and atoms relaxed, in the same magnetic order, the pressure changes by +3.58 and −3.24 GPa, which is a bulk modulus of 171 GPa.", "The integral of the spin density's size, which is 2.07 μB per atom, changes by −1.77% when squeezed and by +1.79% when stretched, so d ln m/d ln V is 0.89. The net moment changes by −0.119 and +0.126 μB per formula unit."]}, "run_times": {"this_property": ["r²SCAN relaxation in a fixed cell, 3 runs (6 atoms, 11×11×11 k-mesh, spin-polarised): from 9 s (2 steps) to 13 s (3 steps) on 16 vCPUs (AMD EPYC), summing to 33 s."]}}